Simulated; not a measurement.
{"material": "Pmn2₁ Cu₂CdSiS₄(010) on I4/mmm KrF₂(101)", "family": "junctions of semiconductors and insulators", "design": {"substrate": "KrF2", "film": "Cu2CdSiS4", "fit": 1}, "method": "One abrupt interface between two stoichiometric slabs in vacuum, at 0 K, with the film strained to the substrate. Indices are on the axes of each space group's standard setting. Each crystal was relaxed beforehand in r²SCAN+rVV10 in VASP. The learned potential PET-MAD ranked its faces and endings, and with D3 chose the arrangement, and but for magnetic metals and some other magnets set the film's thinning and inner displacements and each slab's far face, which DFT holds as they are. r²SCAN+rVV10 in our DFT code (PAW, 480 eV, dipole correction) relaxed up to 6 Å on each side of the interface, and the same atoms of each slab alone, for up to three pairs of endings. The values are those of the pair with the highest work of separation less the cost of its two cuts, which is the potential's less what the bare slabs gain in DFT. Band edges are those of the unstrained bulk crystals in HSE06, plus any spin–orbit shift from r²SCAN in VASP, lined up by the atoms' potentials in each slab's middle, and followed to the interface along any field there.", "check_against_measurements": {"summary": "The valence offsets were compared with published measurements on 103 pairs, whatever face was measured, and the conduction offsets on 40, many of them derived from measured gaps. They were 0.91 and 0.93 eV off (root mean square). Half of the valence offsets were within 0.38 eV, but 19 missed by over 1 eV, and the worst by 3.9 eV. Sorted afterwards, those with a face that is said to be made neutral by a partly filled plane, or with a warning of a field, did no better than predicting no change, and those with a gap of over 6 eV were about 1.2 eV off. The work and the dipole are unchecked. About a fifth of the library was added after this comparison: most of its magnets, ordered alloys and semimetals, every crystal of over 24 atoms, and those with Pr, Nd or a noble gas.", "properties": {"valence offset": {"bar": "missed, with a mean error in a change of 0.92 eV, against a bar of 0.35 and 1.76 for predicting no change", "least_change_taken_as_resolved": "0.95 eV"}, "conduction offset": {"bar": "missed, with a mean error in a change of 0.70 eV, against a bar of 0.35 and 1.42 for predicting no change", "least_change_taken_as_resolved": "0.95 eV"}}}, "known_limit": "Our DFT code often warns that a k-mesh, which is shifted off Γ, lacks the crystal's symmetry. For 107 bulk crystals with that warning, the HSE06 gaps were within 0.1 eV of VASP's. Its effect on the slabs is untested.", "warnings": ["Nothing tests how far the two crystals would react in time, or whether this interface could be grown. Other faces, endings or oxygen contents can give very different values."], "caution": "Some of these results are doubtful; see the notes after them.", "substrate": {"formula": "KrF2", "space_group": "I4/mmm", "lattice_lengths_A": [4.014, 4.014, 6.481], "face": "(101)", "cells_in_the_ending": 1, "outer_planes_before_relaxing": "F, Kr at 1.0 Å, F at 2.0 Å", "on_the_relaxed_bare_face": "each element's outermost atom lies at a depth of 0.0 Å for F and 1.0 Å for Kr", "hse06_gap_eV": 4.64, "r2scan_rvv10_gap_without_spin_orbit_coupling_eV": 3.28, "spin_orbit_coupling_included": true, "bare_ionisation_energy_eV": 9.98, "bare_electron_affinity_eV": 5.34}, "film": {"formula": "Cu2CdSiS4", "space_group": "Pmn2_1", "lattice_lengths_A": [7.579, 6.415, 6.223], "face": "(010)", "cells_in_the_ending": 1, "outer_planes_before_relaxing": "Cu₂S₂, SiS at 0.9 Å, CdS at 1.2 Å", "on_the_relaxed_bare_face": "each element's outermost atom lies at a depth of 0.0 Å for S, 0.8 Å for Cu, 1.1 Å for Si and 1.3 Å for Cd", "note": "The lattice lengths are the unstrained crystal's, and the bare levels the strained film's.", "hse06_gap_eV": 2.36, "r2scan_rvv10_gap_without_spin_orbit_coupling_eV": 1.44, "spin_orbit_coupling_included": true, "bare_ionisation_energy_eV": 5.95, "bare_electron_affinity_eV": 3.6}, "fit": "2 cells of Cu₂CdSiS₄(010) on 6 of KrF₂(101), with [100] along [10-1], in 91.8 Å² and 236 atoms; the film is strained by +0.6% and −3.2% in the plane and +1.3% along its normal", "values": {"valence_offset_eV": 2.4, "conduction_offset_eV": 0.11, "work_of_separation_J_per_m2": 1.82, "shortest_distance_across_A": 1.77, "interface_dipole_eV": -1.63, "alignment": "between types I and II, as the two conduction edges are nearly level"}, "standard_errors": {}, "definitions": {"valence_offset_eV": "The film's valence edge less the substrate's.", "conduction_offset_eV": "The film's conduction edge less the substrate's.", "work_of_separation_J_per_m2": "The energy to part the interface into two relaxed slabs, with the film still strained.", "shortest_distance_across_A": "The shortest distance between an atom of the substrate and one of the film.", "interface_dipole_eV": "How far joining raises the film's levels against the substrate's, from where a common vacuum level puts them."}, "search": ["the learned potential PET-MAD, with D3's dispersion, relaxed 32 placings, and has a work of separation of 0.84 J/m² for this one", "KrF₂ ends, before relaxing and in one cell of its face, in F, Kr at 1.0 Å, F at 2.0 Å", "Cu₂CdSiS₄ ends, before relaxing and in one cell of its face, in Cu₂S₂, SiS at 0.9 Å, CdS at 1.2 Å"], "other_endings": [], "bonding": "shortest distance across 1.77 Å (Cu–F, the film's atom first); contacts within 1.17 times their covalent radii and 0.7 Å of both atoms' shortest: Cu–F 9.8 per nm² at 1.77–2.19 Å, Cd–F 2.2 per nm² at 2.22–2.31 Å", "structure": {"cell_A": [[0.0, 7.624, 0.0], [-12.042, 0.0, 0.0], [0.0, 0.0, 60.48]], "symbols": "F Kr F F Kr F F Kr F F Kr F F Kr F F Kr F F Kr F F Kr F F Kr F F Kr F F Kr F F Kr F F Kr F F Kr F F Kr F F Kr F F Kr F F Kr F F Kr F F Kr F F Kr F F Kr F F Kr F F Kr F F Kr F F Kr F F Kr F F Kr F F Kr F F Kr F F Kr F F Kr F F Kr F F Kr F F Kr F F Kr F S S Cu Cu S Si Cd S S Cd Si S Cu Cu S S S S Cu Cu S Si Cd S S Cd Si S Cu Cu S S S S Cu Cu S Si Cd S S Cd Si S Cu Cu S S S S Cu Cu S Si Cd S S Cd Si S Cu Cu S S S S Cu Cu S Si Cd S S Cd Si S Cu Cu S S S S Cu Cu S Si Cd S S Cd Si S Cu Cu S S S S Cu Cu S Si Cd S S Cd Si S Cu Cu S S S S Cu Cu S Si Cd S S Cd Si S Cu Cu S S", "substrate_atoms": 108, "positions_from_the_learned_potential_A": [[-8.05, 5.86, 6.85], [-8.04, 4.32, 7.97], [-6.03, 6.59, 9.09], [-6.03, 4.39, 10.63], [-8.03, 6.68, 11.78], [-8.03, 5.16, 12.93], [-6.02, 6.72, 14.33], [-6.02, 5.1, 15.34], [-8.03, 7.28, 16.35], [-8.03, 5.03, 17.74], [-6.02, 7.21, 18.75], [-6.02, 5.58, 19.76], [-8.03, 7.14, 21.15], [-8.11, 5.64, 22.27], [-8.2, 4.09, 23.45], [-5.76, 5.74, 24.99], [-9.61, 4.06, 26.26], [-7.78, 5.83, 28.78], [-6.04, 2.05, 6.85], [-6.04, 0.51, 7.97], [-4.03, 2.77, 9.09], [-4.02, 0.58, 10.63], [-6.03, 2.87, 11.78], [-6.02, 1.35, 12.93], [-4.01, 2.91, 14.33], [-4.01, 1.28, 15.34], [-6.02, 3.47, 16.35], [-6.02, 1.21, 17.74], [-4.01, 3.4, 18.75], [-4.01, 1.77, 19.76], [-6.02, 3.33, 21.15], [-5.97, 1.75, 22.26], [-5.93, 0.19, 23.34], [-3.49, 1.82, 25.19], [-8.44, 0.02, 26.34], [-5.67, 2.88, 28.32], [-4.03, 5.86, 6.85], [-4.03, 4.32, 7.97], [-2.02, 6.59, 9.09], [-2.02, 4.39, 10.63], [-4.02, 6.68, 11.78], [-4.01, 5.16, 12.93], [-2.01, 6.72, 14.33], [-2.01, 5.1, 15.34], [-4.01, 7.28, 16.35], [-4.01, 5.03, 17.74], [-2.01, 7.21, 18.75], [-2.01, 5.58, 19.76], [-4.01, 7.14, 21.15], [-3.93, 5.6, 22.24], [-3.93, 4.1, 23.38], [-2.11, 5.73, 24.8], [-6.02, 3.91, 25.53], [-5.33, 6.46, 28.04], [-2.02, 2.05, 6.85], [-2.02, 0.51, 7.97], [-0.01, 2.77, 9.09], [-0.01, 0.58, 10.63], [-2.01, 2.87, 11.78], [-2.01, 1.35, 12.93], [-0.0, 2.91, 14.33], [-0.0, 1.28, 15.34], [-2.01, 3.47, 16.35], [-2.01, 1.21, 17.74], [-0.0, 3.4, 18.75], [-12.04, 1.77, 19.76], [-2.01, 3.33, 21.15], [-2.02, 1.81, 22.28], [-2.02, 0.32, 23.39], [-11.99, 2.26, 25.25], [-4.31, 0.24, 26.37], [-1.66, 3.23, 27.66], [-0.02, 5.86, 6.85], [-0.02, 4.32, 7.97], [-10.05, 6.59, 9.09], [-10.04, 4.39, 10.63], [-0.01, 6.68, 11.78], [-12.04, 5.16, 12.93], [-10.04, 6.72, 14.33], [-10.04, 5.1, 15.34], [-12.04, 7.28, 16.35], [-0.0, 5.03, 17.74], [-10.04, 7.21, 18.75], [-10.04, 5.58, 19.76], [-0.0, 7.14, 21.15], [-0.04, 5.55, 22.23], [-0.08, 3.95, 23.25], [-10.68, 5.14, 25.14], [-1.88, 4.45, 26.15], [-0.52, 6.3, 28.23], [-10.05, 2.05, 6.85], [-10.05, 0.51, 7.97], [-8.04, 2.77, 9.09], [-8.04, 0.58, 10.63], [-10.04, 2.87, 11.78], [-10.04, 1.35, 12.93], [-8.03, 2.91, 14.33], [-8.03, 1.28, 15.34], [-10.04, 3.47, 16.35], [-10.04, 1.21, 17.74], [-8.03, 3.4, 18.75], [-8.03, 1.77, 19.76], [-10.04, 3.33, 21.15], [-10.11, 1.78, 22.27], [-10.15, 0.21, 23.38], [-6.44, 2.09, 25.79], [-0.37, 0.49, 26.44], [-8.53, 3.08, 27.56], [-0.91, 1.23, 53.62], [-0.91, 5.44, 53.63], [-2.95, 1.42, 52.81], [-2.95, 5.24, 52.81], [-4.1, 7.14, 52.79], [-0.22, 7.14, 52.57], [-0.36, 3.34, 52.34], [-3.82, 3.33, 52.1], [-0.72, 7.14, 50.45], [-3.26, 7.14, 50.36], [-3.21, 3.33, 50.05], [-1.09, 3.32, 49.91], [-6.23, 1.35, 49.22], [-6.22, 5.3, 49.23], [-3.97, 1.6, 49.05], [-3.97, 5.06, 49.06], [-0.94, 1.21, 47.04], [-0.94, 5.44, 47.05], [-3.2, 1.46, 46.92], [-3.2, 5.18, 46.92], [-4.09, 7.13, 46.17], [-0.18, 7.14, 45.99], [-0.24, 3.32, 45.82], [-3.73, 3.32, 45.7], [-0.72, 7.13, 43.92], [-3.25, 7.14, 43.8], [-3.19, 3.32, 43.63], [-1.07, 3.32, 43.45], [-6.21, 1.37, 42.7], [-6.2, 5.27, 42.71], [-3.95, 1.63, 42.58], [-3.95, 5.02, 42.58], [-0.94, 1.21, 40.54], [-0.94, 5.44, 40.54], [-3.2, 1.46, 40.41], [-3.2, 5.18, 40.42], [-4.09, 7.13, 39.67], [-0.18, 7.14, 39.49], [-0.24, 3.32, 39.32], [-3.73, 3.32, 39.2], [-0.72, 7.13, 37.42], [-3.25, 7.14, 37.3], [-3.19, 3.32, 37.13], [-1.07, 3.32, 36.95], [-6.21, 1.37, 36.2], [-6.2, 5.27, 36.21], [-3.95, 1.63, 36.08], [-3.95, 5.02, 36.08], [-0.92, 1.15, 34.07], [-0.96, 5.41, 34.09], [-3.15, 1.47, 33.92], [-3.22, 5.1, 33.88], [-4.09, 7.13, 33.33], [-0.14, 7.08, 33.01], [-0.18, 3.3, 32.94], [-3.83, 3.24, 32.74], [-0.88, 7.01, 31.01], [-3.45, 6.81, 30.91], [-3.3, 3.09, 30.65], [-1.14, 3.22, 30.59], [-5.99, 1.72, 29.73], [-6.13, 5.05, 29.12], [-3.77, 1.32, 29.58], [-3.89, 4.81, 29.54], [-6.93, 1.23, 53.62], [-6.93, 5.44, 53.63], [-8.97, 1.42, 52.81], [-8.97, 5.24, 52.81], [-10.12, 7.14, 52.79], [-6.24, 7.14, 52.57], [-6.38, 3.34, 52.34], [-9.84, 3.33, 52.1], [-6.74, 7.14, 50.45], [-9.28, 7.14, 50.36], [-9.23, 3.33, 50.05], [-7.11, 3.32, 49.91], [-0.2, 1.35, 49.22], [-0.2, 5.3, 49.23], [-9.99, 1.6, 49.05], [-9.99, 5.06, 49.06], [-6.96, 1.21, 47.04], [-6.96, 5.44, 47.05], [-9.22, 1.46, 46.92], [-9.22, 5.18, 46.92], [-10.11, 7.13, 46.17], [-6.2, 7.14, 45.99], [-6.26, 3.32, 45.82], [-9.75, 3.32, 45.7], [-6.74, 7.13, 43.92], [-9.27, 7.14, 43.8], [-9.21, 3.32, 43.63], [-7.1, 3.32, 43.45], [-0.19, 1.37, 42.7], [-0.18, 5.27, 42.71], [-9.98, 1.63, 42.58], [-9.97, 5.02, 42.58], [-6.96, 1.21, 40.54], [-6.96, 5.44, 40.54], [-9.22, 1.46, 40.41], [-9.22, 5.18, 40.42], [-10.11, 7.13, 39.67], [-6.2, 7.14, 39.49], [-6.26, 3.32, 39.32], [-9.75, 3.32, 39.2], [-6.74, 7.13, 37.42], [-9.27, 7.14, 37.3], [-9.21, 3.32, 37.13], [-7.1, 3.32, 36.95], [-0.19, 1.37, 36.2], [-0.18, 5.27, 36.21], [-9.98, 1.63, 36.08], [-9.97, 5.02, 36.08], [-6.98, 1.3, 34.09], [-7.0, 5.57, 34.04], [-9.25, 1.33, 33.9], [-9.26, 5.17, 33.87], [-10.05, 7.07, 32.99], [-6.18, 7.28, 33.0], [-6.36, 3.44, 32.86], [-9.74, 3.24, 32.76], [-6.55, 7.44, 30.9], [-9.05, 6.9, 30.36], [-9.41, 3.21, 30.59], [-7.25, 3.48, 30.52], [-0.06, 1.3, 30.31], [-0.56, 5.06, 29.57], [-10.04, 1.47, 29.59], [-10.34, 4.86, 29.64]], "relaxed_positions_A": [[-8.05, 5.86, 6.85], [-8.04, 4.32, 7.97], [-6.03, 6.59, 9.09], [-6.03, 4.39, 10.63], [-8.03, 6.68, 11.78], [-8.03, 5.16, 12.93], [-6.02, 6.72, 14.33], [-6.02, 5.1, 15.34], [-8.03, 7.28, 16.35], [-8.03, 5.03, 17.74], [-6.02, 7.21, 18.75], [-6.02, 5.58, 19.76], [-8.03, 7.14, 21.15], [-8.01, 5.55, 22.17], [-7.98, 3.95, 23.19], [-5.18, 4.36, 26.57], [-9.63, 4.15, 25.74], [-8.03, 5.32, 28.81], [-6.04, 2.05, 6.85], [-6.04, 0.51, 7.97], [-4.03, 2.77, 9.09], [-4.02, 0.58, 10.63], [-6.03, 2.87, 11.78], [-6.02, 1.35, 12.93], [-4.01, 2.91, 14.33], [-4.01, 1.28, 15.34], [-6.02, 3.47, 16.35], [-6.02, 1.21, 17.74], [-4.01, 3.4, 18.75], [-4.01, 1.77, 19.76], [-6.02, 3.33, 21.15], [-6.0, 1.68, 22.11], [-5.97, 0.05, 23.08], [-3.13, 2.68, 25.46], [-8.39, -0.3, 26.39], [-6.15, 1.5, 27.84], [-4.03, 5.86, 6.85], [-4.03, 4.32, 7.97], [-2.02, 6.59, 9.09], [-2.02, 4.39, 10.63], [-4.02, 6.68, 11.78], [-4.01, 5.16, 12.93], [-2.01, 6.72, 14.33], [-2.01, 5.1, 15.34], [-4.01, 7.28, 16.35], [-4.01, 5.03, 17.74], [-2.01, 7.21, 18.75], [-2.01, 5.58, 19.76], [-4.01, 7.14, 21.15], [-4.02, 5.56, 22.2], [-4.02, 3.99, 23.28], [-0.5, 5.4, 26.18], [-6.25, 3.13, 25.58], [-5.65, 6.28, 28.44], [-2.02, 2.05, 6.85], [-2.02, 0.51, 7.97], [-0.01, 2.77, 9.09], [-0.01, 0.58, 10.63], [-2.01, 2.87, 11.78], [-2.01, 1.35, 12.93], [0.0, 2.91, 14.33], [0.0, 1.28, 15.34], [-2.01, 3.47, 16.35], [-2.01, 1.21, 17.74], [0.0, 3.4, 18.75], [-12.04, 1.77, 19.76], [-2.01, 3.33, 21.15], [-2.01, 1.72, 22.17], [-2.02, 0.11, 23.18], [-11.92, 3.4, 27.8], [-3.97, -0.31, 25.8], [-1.72, 5.54, 28.53], [-0.02, 5.86, 6.85], [-0.02, 4.32, 7.97], [-10.05, 6.59, 9.09], [-10.04, 4.39, 10.63], [-0.01, 6.68, 11.78], [-12.04, 5.16, 12.93], [-10.04, 6.72, 14.33], [-10.04, 5.1, 15.34], [-12.04, 7.28, 16.35], [0.0, 5.03, 17.74], [-10.04, 7.21, 18.75], [-10.04, 5.58, 19.76], [0.0, 7.14, 21.15], [-0.04, 5.54, 22.19], [-0.13, 3.93, 23.21], [-10.15, 5.39, 24.41], [-1.88, 4.04, 25.82], [0.58, 6.88, 28.48], [-10.05, 2.05, 6.85], [-10.05, 0.51, 7.97], [-8.04, 2.77, 9.09], [-8.04, 0.58, 10.63], [-10.04, 2.87, 11.78], [-10.04, 1.35, 12.93], [-8.03, 2.91, 14.33], [-8.03, 1.28, 15.34], [-10.04, 3.47, 16.35], [-10.04, 1.21, 17.74], [-8.03, 3.4, 18.75], [-8.03, 1.77, 19.76], [-10.04, 3.33, 21.15], [-10.01, 1.72, 22.19], [-9.98, 0.14, 23.23], [-7.39, 1.94, 24.65], [0.0, 0.95, 25.71], [-9.03, 2.96, 27.1], [-0.76, 0.9, 53.55], [-0.76, 5.12, 53.56], [-2.8, 1.09, 52.73], [-2.8, 4.91, 52.73], [-3.95, 6.82, 52.72], [-0.07, 6.82, 52.49], [-0.21, 3.02, 52.26], [-3.67, 3.0, 52.02], [-0.57, 6.81, 50.38], [-3.1, 6.82, 50.28], [-3.06, 3.01, 49.97], [-0.94, 3.0, 49.83], [-6.07, 1.02, 49.14], [-6.07, 4.97, 49.15], [-3.82, 1.28, 48.98], [-3.82, 4.73, 48.98], [-0.79, 0.89, 46.97], [-0.79, 5.12, 46.97], [-3.05, 1.14, 46.84], [-3.04, 4.86, 46.84], [-3.94, 6.81, 46.1], [-0.03, 6.81, 45.92], [-0.09, 3.0, 45.75], [-3.58, 3.0, 45.62], [-0.57, 6.81, 43.84], [-3.1, 6.81, 43.72], [-3.04, 3.0, 43.55], [-0.92, 3.0, 43.38], [-6.06, 1.05, 42.63], [-6.05, 4.95, 42.63], [-3.8, 1.3, 42.5], [-3.8, 4.7, 42.5], [-0.79, 0.89, 40.47], [-0.79, 5.12, 40.47], [-3.05, 1.14, 40.34], [-3.04, 4.86, 40.34], [-3.94, 6.81, 39.6], [-0.03, 6.81, 39.42], [-0.09, 3.0, 39.25], [-3.58, 3.0, 39.12], [-0.57, 6.81, 37.34], [-3.1, 6.81, 37.22], [-3.04, 3.0, 37.05], [-0.92, 3.0, 36.87], [-6.06, 1.05, 36.13], [-6.05, 4.95, 36.13], [-3.8, 1.3, 36.0], [-3.8, 4.7, 36.0], [-0.79, 0.95, 34.01], [-0.8, 5.07, 33.99], [-3.05, 1.0, 33.82], [-3.06, 4.81, 33.77], [-3.93, 6.74, 32.94], [-0.07, 6.84, 32.99], [-0.16, 3.04, 32.54], [-3.71, 2.86, 32.69], [-0.77, 6.76, 31.05], [-3.06, 6.19, 30.17], [-3.29, 2.55, 30.59], [-1.19, 2.66, 30.28], [-6.08, 0.52, 29.32], [-6.31, 4.7, 29.16], [-3.84, 0.84, 29.51], [-4.15, 4.1, 29.4], [-6.78, 0.9, 53.55], [-6.78, 5.12, 53.56], [-8.82, 1.09, 52.73], [-8.82, 4.91, 52.73], [-9.97, 6.82, 52.72], [-6.09, 6.82, 52.49], [-6.23, 3.02, 52.26], [-9.69, 3.0, 52.02], [-6.59, 6.81, 50.38], [-9.13, 6.82, 50.28], [-9.08, 3.01, 49.97], [-6.96, 3.0, 49.83], [-0.05, 1.02, 49.14], [-0.05, 4.97, 49.15], [-9.84, 1.28, 48.98], [-9.84, 4.73, 48.98], [-6.81, 0.89, 46.97], [-6.81, 5.12, 46.97], [-9.07, 1.14, 46.84], [-9.07, 4.86, 46.84], [-9.96, 6.81, 46.1], [-6.05, 6.81, 45.92], [-6.11, 3.0, 45.75], [-9.6, 3.0, 45.62], [-6.59, 6.81, 43.84], [-9.12, 6.81, 43.72], [-9.06, 3.0, 43.55], [-6.94, 3.0, 43.38], [-0.04, 1.05, 42.63], [-0.03, 4.95, 42.63], [-9.82, 1.3, 42.5], [-9.82, 4.7, 42.5], [-6.81, 0.89, 40.47], [-6.81, 5.12, 40.47], [-9.07, 1.14, 40.34], [-9.07, 4.86, 40.34], [-9.96, 6.81, 39.6], [-6.05, 6.81, 39.42], [-6.11, 3.0, 39.25], [-9.6, 3.0, 39.12], [-6.59, 6.81, 37.34], [-9.12, 6.81, 37.22], [-9.06, 3.0, 37.05], [-6.94, 3.0, 36.87], [-0.04, 1.05, 36.13], [-0.03, 4.95, 36.13], [-9.82, 1.3, 36.0], [-9.82, 4.7, 36.0], [-6.8, 0.97, 34.0], [-6.85, 5.15, 33.99], [-9.07, 1.04, 33.81], [-9.11, 4.86, 33.79], [-9.97, 6.8, 32.95], [-6.03, 6.88, 32.98], [-6.23, 3.09, 32.62], [-9.62, 2.93, 32.64], [-6.72, 6.83, 31.0], [-9.19, 6.73, 30.22], [-9.27, 2.98, 30.47], [-7.1, 2.92, 30.24], [-0.03, 0.79, 29.7], [0.2, 5.11, 28.24], [-9.9, 1.35, 29.34], [-10.58, 4.61, 30.1]], "largest_force_eV_per_A": 0.099}, "notes_on_the_results": {"warnings": ["The joined cell has next to no gap in r²SCAN, so the offsets depend on how the states there are filled.", "The joined cell has rearranged, moving an atom of F in KrF₂ by 3.9 Å and an atom of Cu in Cu₂CdSiS₄ by 1.4 Å, and another search could end elsewhere.", "The crystals have begun to react or mix, and the values include that. These atoms have lost at least half of their shortest bonds to their own crystal, and are bonded to the other: 6 F of KrF₂ (from Kr to Cu) and 1 Cu of Cu₂CdSiS₄ (from S to F).", "KrF₂ relaxed to a volume 8% under that of the measured structure from which it started."]}, "run_times": ["structure search with the learned potential PET-MAD and D3 (236 atoms): 992 s on 16 vCPUs (AMD EPYC).", "r²SCAN+rVV10 potentials and edges of a bulk crystal in our DFT code, 2 runs (3 to 16 atoms): 4 to 8 s each on 16 vCPUs (AMD EPYC).", "HSE06 band edges of a bulk crystal in our DFT code, 2 runs (3 to 16 atoms): 5 to 22 s each on 16 vCPUs (AMD EPYC).", "r²SCAN+rVV10 relaxation of a slab in our DFT code, 5 runs (108 to 236 atoms): 211 to 3,816 s each on 16 vCPUs (Intel Xeon).", "r²SCAN+rVV10 single point of a slab in our DFT code, 3 runs (108 to 236 atoms): 101 to 1,197 s each on 16 vCPUs (Intel Xeon)."]}